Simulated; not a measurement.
{"formula": "Rb2NaTl3Br6", "space_group": "C2/m", "property": "Bader charges", "method": {"name": "r²SCAN+rVV10, with Bader's analysis of the density", "program": "our DFT code", "known_error": "In our tests on over 100 crystals, our DFT code's and VASP's mean charges of an element differed by 0.01 e in the median, and by about 0.3 e at most, in perchlorates, where our DFT code's match a calculation with all the electrons."}, "notes": ["A Bader charge is not an oxidation state: in a salt it's usually smaller, and in an alloy it also counts how the atoms share the space.", "Our own script averages the atoms' charges, and gives any maximum of the density on a bond between two like atoms of a non-metal or metalloid to those atoms.", "The values leave out spin–orbit coupling.", "The remaining notes are on the crystal's structure and ground state.", "Without spin–orbit coupling, the gap in r²SCAN+rVV10 of a halide of Tl or Pb is typically about 10% too narrow.", "With spin–orbit coupling a gap in r²SCAN+rVV10 is usually too narrow, so it needn't be nearer the real one than the gap without."], "structure": {"cell": {"a": 8.097, "b": 13.85, "c": 8.042, "beta": 109.27}, "sites": [["Rb", "4g", 0, 0.3364, 0], ["Na", "2a", 0, 0, 0], ["Tl", "2d", 0, 0.5, 0.5], ["Tl", "4h", 0, 0.1738, 0.5], ["Br", "4i", 0.2215, 0, 0.744], ["Br", "8j", 0.2282, 0.1515, 0.2348]], "relaxed_in": "r²SCAN+rVV10", "starting_structure": "a calculated one from the Alexandria database"}, "values": {"mean_charges_e": {"Rb": 0.83, "Na": 0.88, "Tl": 0.67, "Br": -0.76}, "mean_basin_volumes_Å3": {"Rb": 28.4, "Na": 10.4, "Tl": 33.8, "Br": 42.8}}, "ground_state": {"method": "r²SCAN+rVV10", "program": "our DFT code", "energy_above_hull_meV_per_atom": 34, "magnetic_order": "none"}, "run_times": {"this_property": ["Our DFT code, r²SCAN+rVV10 single point with Bader charges (12 atoms, 96 k-points): 12 s on 16 vCPUs (Intel Xeon)."]}}